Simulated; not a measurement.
{"formula": "Ti2FeAl3", "space_group": "P6_3/mmc", "property": "electric field gradients and quadrupole couplings", "method": {"name": "r²SCAN", "program": "dft", "known_error": "In our tests on 74 crystals, none a known magnet or with a U, 83 quadrupole couplings lay typically 10% from the measured ones, but small ones can be far off, and in four salts with nearly degenerate d orbitals Fe's Mössbauer splittings were mostly 1.6 to 3 times too large."}, "notes": ["The gradients are for atoms at rest. Vzz is the tensor's principal value of largest size. A coupling is the size of eQVzz/h, for the isotope's tabulated quadrupole moment Q (Stone, IAEA, INDC(NDS)-0833, 2021).", "The gradients are those of the magnetic state, whose order, uneven filling of the orbitals or slight distortion can give a site a gradient or an asymmetry that the structure's symmetry forbids. Where it makes a site's atoms differ, the largest is given. An NQR line leaves out the hyperfine field of that order, which would split it.", "The remaining notes are on the crystal's structure and ground state.", "r²SCAN puts the magnetic metals Cr, Fe and Co too low in energy beside many of their compounds, so one that has been made can seem unstable, most of all where that element is among its competing phases.", "A non-collinear magnetic order, of which none was calculated, may be lower.", "r²SCAN can give a metal moments that are too large, or that the real one lacks, and can choose the wrong order."], "caution": "Some of these results are doubtful; see the notes after them.", "values": {"sites": {"Ti": {"Vzz_1e21_V_per_m2": 0.3, "asymmetry": 0.62, "isotope": "49Ti", "quadrupole_coupling_size_MHz": 1.78, "highest_NQR_line_MHz": 0.366}, "Fe": {"Vzz_1e21_V_per_m2": -0.86, "asymmetry": 0.88}, "Al": {"Vzz_1e21_V_per_m2": -1.51, "asymmetry": 0.46, "Vzz_axis": "along c", "isotope": "27Al", "quadrupole_coupling_size_MHz": 5.36, "highest_NQR_line_MHz": 1.55}}}, "structure": {"cell": {"a": 5.073, "c": 8.097}, "sites": [["Ti", "4f", "1/3", "2/3", 0.0587], ["Fe", "2a", 0, 0, 0], ["Al", "6h", 0.8324, 0.6648, 0.25]], "relaxed_in": "r²SCAN", "starting_structure": "a calculated one from the Alexandria database"}, "ground_state": {"method": "r²SCAN", "program": "dft", "energy_above_hull_meV_per_atom": 45, "magnetic_order": "antiferromagnetic"}, "notes_on_the_results": {"notes": ["By Löwdin's projections, Al's p orbital along the axis of Vzz holds 1.03 electrons, and the two across it 0.80 each on average. These counts move charge from anions to cations, so they compare only between sites with like neighbours, and to about 0.03 electron. In our tests such counts followed large changes of a gradient, but not always those of about 10%.", "At Ti and Fe, a coarser mesh of k-points may change the gradient by up to a quarter, or by 0.04 × 10²¹ V/m² where it is small.", "Where the asymmetry is near 1, Vzz's sign and axis say little.", "The remaining notes are on the crystal's structure and ground state.", "In its magnetic order, a distortion strains the crystal by up to 0.3% and shifts atoms by up to 0.02 Å, which is averaged out in the structure that is given."]}, "run_times": {"this_property": ["r²SCAN single point with electric field gradients, 2 runs (24 atoms, spin-polarised): 46 s (240 k-points) and 78 s (540 k-points) on 16 vCPUs (AMD EPYC).", "r²SCAN single point (24 atoms, 240 k-points, spin-polarised): 51 s on 16 vCPUs (AMD EPYC).", "Together these used 47 vCPU-minutes."]}}